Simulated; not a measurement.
{"formula": "SnSe5", "space_group": "C2/m", "property": "dielectric response", "method": {"name": "r²SCAN perturbation theory for the field, and r²SCAN+rVV10 finite displacements for the vibrations, at 0 K", "program": "dft", "known_error": "In our tests against measurements, in r²SCAN, electronic permittivities of main-group and closed-shell compounds were typically 4% too high (65 crystals)."}, "notes": ["In our tests on crystals that have gaps under 1.5 eV and no Pb or Bi, the electronic permittivity was up to 40% off.", "The indices and the reflectance, at normal incidence, hold well below the gap and above the vibrations, and the polarisability is by Clausius and Mossotti's relation. A single permittivity is a mean over directions, and the single index and the reflectance follow from the mean electronic permittivity. The principal indices are listed lowest first, and the birefringence is their spread.", "Tensors have x along a and y in the plane of a and b, and a Born tensor is that of the atom at its site's listed position, with a row for each direction of the field. An element's sites are numbered in the structure's order.", "The listed frequencies are harmonic, at Γ and transverse, with each degenerate set given once. Stability away from Γ wasn't calculated.", "The values leave out spin–orbit coupling."], "caution": "Some of these results are doubtful; see the notes after them.", "values": {"static_permittivity": null, "electronic_permittivity": 14.9, "ionic_permittivity": null, "refractive_index": 3.87, "principal_refractive_indices": [3.023, 4.068, 4.374], "birefringence": 1.351, "reflectance_below_the_gap": 0.347, "electronic_polarisability_Å3_per_formula_unit": 29.9, "static_permittivity_tensor": null, "electronic_permittivity_tensor": [[9.28, 0, -1.0], [0, 19.1, 0], [-1.0, 0, 16.4]], "born_charges_e": [{"site": "Sn", "mean": 4.15, "tensor": [[1.39, 0, -1.26], [0, 4.84, 0], [-2.0, 0, 6.23]]}, {"site": "Se1", "mean": 5.59, "tensor": [[1.66, 0, -0.16], [0, 9.42, 0], [0.33, 0, 5.69]]}, {"site": "Se2", "mean": -2.62, "tensor": [[-0.77, 0, 0.57], [0, -5.25, 0], [1.03, 0, -1.82]]}, {"site": "Se3", "mean": -2.26, "tensor": [[-0.75, 0, 0.14], [0, -1.88, 0], [-0.19, 0, -4.14]]}], "infrared_active_frequencies_cm-1": [20, 69, 85, 97, 143, 159, 168, 225, 265], "permittivity_that_each_adds": null, "other_optical_frequencies_cm-1": [121, 135, 144, 148, 165, 181], "highest_polar_longitudinal_frequency_cm-1": 270}, "structure": {"cell": {"a": 12.601, "b": 3.793, "c": 6.462, "beta": 100.25}, "sites": [["Sn", "2a", 0, 0, 0], ["Se", "2d", 0, 0.5, 0.5], ["Se", "4i", 0.127, 0, 0.3845], ["Se", "4i", 0.372, 0, 0.1244]], "relaxed_in": "r²SCAN+rVV10", "starting_structure": "a calculated one from the Open Quantum Materials Database"}, "ground_state": {"method": "r²SCAN+rVV10", "program": "dft", "energy_above_hull_meV_per_atom": 102, "magnetic_order": "none"}, "notes_on_the_results": {"notes": ["Light that passes straight through the layers has indices of 4.065 and 4.374, which differ by 0.309. The least direct gap is only 0.96 eV in r²SCAN, whose gaps are usually too narrow, so the electronic permittivity and the figures that follow from it may be too large. In our tests r²SCAN's ε∞ was 7% above measurement in GaAs, but 29% in Cu₂O, whose band edge has d states.", "The static permittivity is too unsure to count as a result. A polar vibration, at 20 cm⁻¹, is too near zero to tell whether the crystal would distort, since for such a vibration a real frequency under 20 cm⁻¹ can't be told from an imaginary one. As calculated, the static permittivity would be 1403 along b, and from 9.61 to 56.6 in the plane of a and c, with a mean of 490. The polar vibrations' mean frequency, weighted by what each adds and taken over inverse squares, is only roughly 20 cm⁻¹.", "The lowest optical vibration's kinetic energy is 98% Se, and the highest one's 79% Se and 21% Sn.", "The structure's symmetry forbids piezoelectricity.", "The remaining notes are on the crystal's structure and ground state.", "The crystal's relaxation began in space group P-1 with 6 atoms in the primitive cell, and ended within 0.03 Å of the higher symmetry of space group C2/m.", "In r²SCAN+rVV10, a gap as narrow as this crystal's is often half the real one, or less."]}, "run_times": {"this_property": ["r²SCAN+rVV10 finite-difference Γ-point phonons with their ground state, 2 runs (6 atoms): 81 s (168 k-points) and 4.2 min (616 k-points) on 16 vCPUs (AMD EPYC).", "r²SCAN DFPT permittivity and Born charges with their ground state (6 atoms, 168 k-points, 1,008-point k-mesh for the density and further k-points of its own for the field's response): 3.5 min on 16 vCPUs (AMD EPYC).", "Together these used 2.4 vCPU-hours."]}}